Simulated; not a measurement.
{"formula": "Na2C6O4Br2·4H2O", "space_group": "P-1", "property": "band gap", "method": {"name": "HSE06, without phonons or spin–orbit coupling, but for the values that name the coupling", "program": "dft", "known_error": "In our tests on 150 semiconductors to which it gave 1 to 4 eV, HSE06 missed the measured gap by 0.3 eV on average, and was up to about 1 eV too narrow in ionic ones."}, "notes": ["HSE06's band edges were sought on its k-mesh, at points where the ground state's bands lie at or near their edges, and where its own levels pointed to a narrower gap. So a place that symmetry doesn't fix is usually taken from those bands, and is only rough.", "Coordinates of k are in the reciprocal axes of the conventional cell."], "structure": {"cell": {"a": 7.809, "b": 8.636, "c": 9.81, "alpha": 108.17, "beta": 111.77, "gamma": 93.84}, "sites": [["Na", "2i", 0.1468, 0.1491, 0.0014], ["Na", "2i", 0.3005, 0.0356, 0.6904], ["H", "2i", 0.0422, 0.8561, 0.3189], ["H", "2i", 0.0729, 0.0393, 0.342], ["H", "2i", 0.1769, 0.81, 0.905], ["H", "2i", 0.243, 0.8773, 0.0896], ["H", "2i", 0.3545, 0.8911, 0.3513], ["H", "2i", 0.3577, 0.0578, 0.3207], ["H", "2i", 0.4766, 0.289, 0.9861], ["H", "2i", 0.466, 0.8295, 0.9275], ["C", "2i", 0.2564, 0.518, 0.3601], ["C", "2i", 0.2488, 0.6587, 0.4747], ["C", "2i", 0.2667, 0.3627, 0.3753], ["C", "2i", 0.258, 0.3434, 0.524], ["C", "2i", 0.2539, 0.4859, 0.6399], ["C", "2i", 0.2557, 0.6434, 0.6292], ["O", "2i", 0.0193, 0.0649, 0.7242], ["O", "2i", 0.1446, 0.8729, 0.9897], ["O", "2i", 0.2378, 0.7984, 0.4634], ["O", "2i", 0.2789, 0.2364, 0.2771], ["O", "2i", 0.2537, 0.2012, 0.5295], ["O", "2i", 0.2594, 0.7746, 0.7331], ["O", "2i", 0.3945, 0.9497, 0.2946], ["O", "2i", 0.4365, 0.1768, 0.9782], ["Br", "2i", 0.2467, 0.5386, 0.1706], ["Br", "2i", 0.2425, 0.46, 0.8218]], "relaxed_in": "r²SCAN+rVV10", "starting_structure": "a measured one from the Crystallography Open Database"}, "values": {"band_gap_eV": 2.34, "gap_type": "indirect, but nearly direct", "valence_top_at": "near k = (−0.42, 0.18, 0.2)", "conduction_bottom_at": "zone-boundary point k = (0.5, −0.5, 0)", "least_direct_gap_eV": 2.36, "least_direct_gap_at": "near k = (−0.46, 0.47, 0.21)", "band_gap_with_spin_orbit_eV": 2.33}, "ground_state": {"method": "r²SCAN+rVV10", "program": "dft", "energy_above_hull_meV_per_atom": 187, "band_gap_eV": 1.58, "magnetic_order": "none"}, "notes_on_the_results": {"notes": ["At their nearest, the two edges' k-points lie 0.26 Å⁻¹ apart.", "The gap with spin–orbit coupling is HSE06's, less the 0.01 eV that the coupling takes from the gap in r²SCAN on this structure.", "The remaining notes are on the crystal's structure and ground state.", "Its volume ends 6% smaller than in the measured structure from which it began. The calculation leaves out thermal and zero-point expansion."]}, "run_times": {"this_property": ["HSE06 single point with band energies (52 atoms, 3×3×3 k-mesh, bands at 9 k-points): 47 s on 32 vCPUs (AMD EPYC).", "r²SCAN single point, 2 runs (52 atoms): 14 s (3×3×3 k-mesh) and 21 s (80 k-points) on 16 vCPUs (AMD EPYC).", "r²SCAN single point with band energies, 3 runs (52 atoms, 3×3×3 k-mesh): from 15 s (bands at 30 k-points) to 29 s (bands at 78 k-points) on 16 vCPUs (AMD EPYC), summing to 71 s.", "r²SCAN+SOC single point with band energies (52 atoms, 3×3×3 k-mesh, with a search for the band edges over many further k-points): 43 s on 16 vCPUs (AMD EPYC).", "Together these used 65 vCPU-minutes.", "Of these, the runs added for a study of the band edges with spin–orbit coupling (methods run: r²SCAN, r²SCAN+SOC) used 40 vCPU-minutes.", "A calculation may also rest on runs that weren't added for it."]}}